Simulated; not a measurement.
{"formula": "CoAs3", "space_group": "Im-3", "property": "orbital make-up of the electronic states", "method": {"name": "r²SCAN, with Löwdin's projections of the states", "program": "our DFT code", "known_error": "In our tests on 61 crystals, our DFT code and VASP agreed within 0.05 eV on a centre and 1 point on a share nine times in ten, but another choice of orbitals often changes a share by 10 to 60% of itself, and typically moves a centre by 0.1 eV, or by 0.3 for an early metal's d and 0.7 for a metal's p."}, "notes": ["Our DFT code projects the states on free atoms' orbitals, made orthogonal by Löwdin's method, and our own script averages over energy, so counts and shares are approximate.", "A shell's centre is the mean energy of the middle 80% of its filled states, over all its element's atoms, and its marks are the means around their 10% and 90% points. Its count includes its share of the bonds, so a formally empty shell has one too.", "Energies are from the valence-band top, and states are counted down to −12 eV, or −17 for As 4s and As 4p. A shell may have gaps between its marks, so its centre is a mean and needn't be a level. Weight in a distant band can pull a mark far out, and the centre too.", "The shares of the highest filled and the lowest empty state are means over any states that are degenerate with them. Those within 0.3 eV can differ, since a flatter band nearby can outweigh that state.", "The rest of the states lies in shells that aren't named, such as most elements' outer s, or in no orbital, as between the atoms. Most metals' empty p shells aren't projected on, so their neighbours' counts and shares take in part of that weight."], "caution": "Some of these results are doubtful; see the notes after them.", "structure": {"cell": {"a": 8.2}, "sites": [["Co", "8c", 0.25, 0.25, 0.25], ["As", "24g", 0, 0.1507, 0.3417]], "relaxed_in": "r²SCAN", "starting_structure": "a measured one from the Crystallography Open Database"}, "values": {"filled_shells": {"Co 3d": {"electrons_per_atom": 7.9, "centre_eV": -2.55, "lower_mark_eV": -4.5, "upper_mark_eV": -1.6}, "As 4s": {"electrons_per_atom": 1.7, "centre_eV": -11.58, "lower_mark_eV": -14.4, "upper_mark_eV": -6.7}, "As 4p": {"electrons_per_atom": 3.4, "centre_eV": -4.16, "lower_mark_eV": -9.0, "upper_mark_eV": -1.6}}, "shares_within_0.3_eV_of_the_valence_band_top_percent": {"As 4p": 77, "Co 3d": 11, "As 4s": 4, "the rest": 7}, "shares_within_0.3_eV_of_the_conduction_band_bottom_percent": {"Co 3d": 52, "As 4p": 31, "As 4s": 14, "the rest": 3}, "shares_of_the_highest_filled_state_percent": {"As 4p": 92, "the rest": 8}, "shares_of_the_lowest_empty_state_percent": {"Co 3d": 60, "As 4s": 24, "As 4p": 13, "the rest": 2}}, "ground_state": {"method": "r²SCAN", "program": "our DFT code", "energy_above_hull_meV_per_atom": 0, "magnetic_order": "none"}, "notes_on_the_results": {"notes": ["At the valence-band top the band is so light that few k-points lie near it, so the shares within 0.3 eV of it may be off by 10 points.", "The remaining notes are on the crystal's structure and ground state.", "In r²SCAN, a gap as narrow as this crystal's is often half the real one, or less."]}, "run_times": {"this_property": ["Our DFT code, r²SCAN single point with density of states (16 atoms, 5×5×5 k-mesh, 10×10×10 k-mesh for the density of states): 14 s on 16 vCPUs (AMD EPYC)."]}}